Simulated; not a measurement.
{"formula": "Tl2LaP2S7", "space_group": "C2/m", "property": "band gap", "method": {"name": "HSE06, without phonons or spin–orbit coupling, but for the values that name the coupling", "program": "dft", "known_error": "In our tests on 150 semiconductors to which it gave 1 to 4 eV, HSE06 missed the measured gap by 0.3 eV on average, and was up to about 1 eV too narrow in ionic ones."}, "notes": ["HSE06's band edges were sought on its k-mesh, at points where the ground state's bands lie at or near their edges, and where its own levels pointed to a narrower gap. So a place that symmetry doesn't fix is usually taken from those bands, and is only rough.", "The change that spin–orbit coupling makes to the gap is from HSE06 made self-consistent with it.", "In our tests on 16 gaps under 4 eV, HSE06 with the coupling was 0.2 eV narrower than measured on average, and it can be 1 eV narrower in an ionic crystal.", "Coordinates of k are in the reciprocal axes of the conventional cell."], "values": {"band_gap_eV": 3.06, "gap_type": "indirect, but nearly direct", "valence_top_at": "near k = (0.37, 0, −0.43)", "conduction_bottom_at": "near k = (0.53, 0, −0.38)", "least_direct_gap_eV": 3.08, "least_direct_gap_at": "near k = (0.37, 0, −0.43)", "band_gap_with_spin_orbit_eV": 2.98, "least_direct_gap_with_spin_orbit_eV": 3.0}, "structure": {"cell": {"a": 20.618, "b": 6.639, "c": 9.272, "beta": 108.07}, "sites": [["Tl", "4i", 0.0096, 0, 0.252], ["Tl", "4i", 0.3154, 0, 0.6761], ["La", "4i", 0.3466, 0, 0.1628], ["P", "4i", 0.1645, 0, 0.0698], ["P", "4i", 0.4536, 0, 0.5349], ["S", "4i", 0.2133, 0, 0.906], ["S", "4i", 0.2324, 0, 0.2825], ["S", "4i", 0.4897, 0, 0.7618], ["S", "8j", 0.0994, 0.2504, 0.5592], ["S", "8j", 0.1028, 0.2451, 0.0417]], "relaxed_in": "r²SCAN+rVV10", "starting_structure": "a calculated one from the Materials Project"}, "ground_state": {"method": "r²SCAN+rVV10", "program": "dft", "energy_above_hull_meV_per_atom": 0, "band_gap_eV": 2.4, "band_gap_with_spin_orbit_eV": 2.33, "magnetic_order": "none"}, "notes_on_the_results": {"notes": ["At their nearest, the two edges' k-points lie 0.07 Å⁻¹ apart."]}, "run_times": {"this_property": ["HSE06 single point with band energies (24 atoms, 16 k-points, bands at 5 k-points): 33 s on 32 vCPUs (AMD EPYC).", "HSE06 single point with band energies (24 atoms, 9 k-points, bands at 2 k-points): 30 s on 16 vCPUs (AMD EPYC).", "HSE06+SOC single point with band energies (24 atoms, 9 k-points, bands at 2 k-points): 2.0 min on 32 vCPUs (AMD EPYC).", "Together these used 91 vCPU-minutes."]}}